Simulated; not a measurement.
{"title": "A matched pair for the selective deposition of Mo: MoO₂Cl₂, with SiH₃(nBu) as the inhibitor, on TiN(100) and on Al₂O₃", "precursor": "MoO₂Cl₂ [dichlorodioxomolybdenum]", "inhibitor": "SiH₃(nBu) [butylsilane]", "series": ["Selective deposition: MoO₂Cl₂ [dichlorodioxomolybdenum], after each inhibitor, on two surfaces. The first is bare TiN(100), and the second is amorphous Al₂O₃ with 7.2 OH per nm²"], "method": "Plane-wave PAW DFT, on periodic slabs. Learned potentials quenched any glass and proposed the poses and paths, and r²SCAN+rVV10 refined the lowest, so it gives the structures, bond lengths and charges. The other functionals' energies are single points on those structures, with hybrids only where the slab has a gap. A lower pose or path may exist, and only a few sorts of first reaction were searched. On a layer those were up to three sorts at what is left of the surface, and one attack on the inhibitor.", "known_errors": "Such calculations failed our test of whether they predict a measured selectivity. A kinetic rule, which we fixed beforehand, turned their energies into a call of growth on one surface, on the other, or with no selectivity. It was right for 22 of 50 published cases (44%), where always saying “no selectivity” is right for 25. Of the 25 selective cases it got 6 and had 3 backwards, and it called 9 of the other 25 selective. Where all the functionals agreed it was right for 19 of 38. On 24 further cases it got 11, as does that same guess. This tests the slabs, the energies and that rule together, and says nothing of any one energy's accuracy. The simpler comparisons of rates that are given here weren't tested themselves, and neither they nor the methods' agreement should be read as a forecast of whether or where a film grows. Each surface is one small, ideal patch, which is taken to stay as it is. A rate is that of the most reactive site that was found, however scarce, so a face with few such sites can seem as reactive as one with many. Steps, grain boundaries, dirt, later reactions, the precursor's decomposition in the gas and the growth of nuclei are left out, so a ratio of first steps' rates isn't a film's selectivity. This method's transition states missed our check against measurements: r²SCAN+rVV10 put 18 of 19, mostly of small molecules on silicon and metals, lower against the gas than experiments do, and was off by 0.38 eV on average (76% of their mean size, or 3.7 decades in a rate at 250 °C), and rev-vdW-DF2 by 0.30 eV (59%). A second check judged r²SCAN+rVV10's mean errors by pass marks that we fixed beforehand. Its measurements are mostly of small molecules, and its desorptions mostly of weakly bound ones, near 200 K. The 55 free-energy barriers to desorption from metals were 22% off, mostly too high, which passes, but is no better than guessing one value for all (rev-vdW-DF2 was 30% off, mostly too low, and misses). Without Au and Ag r²SCAN+rVV10's error is 32%, which would miss. The 31 on bare oxides and graphite were 18% off, which passes (rev-vdW-DF2 was 29% off, and misses). The 20 prefactors of desorption were 1.5 decades off, mostly too high, which only just passes, but is no better than guessing one value for all. The 16 free-energy barriers to a first reaction on metals were 26% off, mostly too low, which misses (rev-vdW-DF2 was 26% off, mostly too low, and misses). The 14 free-energy barriers to a layer's decomposition on metals were 51% off, mostly too high, which misses, and is no better than guessing one value for all (rev-vdW-DF2 was 50% off, and misses). The worst was four times too high, in a perfect layer that left its fragments no free site, and 3 more layers gave no value. The 10 chances that a precursor reacts at a collision were 4.2 decades off, too high in 8, which misses, and is no better than guessing one value for all (rev-vdW-DF2 was 4.0 decades off, too high in 8, and misses). About half of those references are our estimates from the dose that saturates a face, whereas the calculation is for its best site. The 12 chances that H₂ or CH₄ reacts at a collision with a metal were 1.6 decades off, too high in 12, which passes (rev-vdW-DF2 was 1.0 decades off, too high in 10, and passes). The 43 full layers' densities were 27% off, which misses. On metals the outcome was right for 42 of 43 molecules that react on heating, and 18 of 27 that leave whole, which misses. Another 5 of its slowest cases hadn't ended. No rate was checked for a precursor of Mo, Ru or Hf, on a native oxide, or for any precursor on a layer. The Al₂O₃ slab isn't in its lowest form. The values here count from the slab as it was prepared, unless they say otherwise.", "definitions": "Energies are electronic ones, in eV, with no zero-point term. A binding energy, a top and a reaction energy count from the surface and the molecule apart, and are negative where they lie lower. A reaction's top is its highest saddle, or what stands in for one, and its products may lie higher still. Its barrier is that top above the whole molecule's bound state, as it's given. No barrier was searched between that state and the gas or a path's start, so the desorption barrier is taken as the binding's size. A reaction's values are those of the site where its path was followed, and its product may lie lower at another. A table of the fastest reaction's rates takes each method's own fastest at each temperature. But on a layer each reaction's way in from the gas was followed too, and gives the top where it's the harder step. A layer's loss counts from the intact layer, with any co-reactant apart. It's that of one of the better-held molecules, so a weaker one may go sooner, and the last ones later. A method that has no value for it is given r²SCAN+rVV10's in the fates. Those and the uptakes are a freshly dosed layer's, before any co-reactant. A star marks what is bound to the surface, and ·H a molecule or ligand that has taken up a hydrogen.", "rates": {"about": "Rates are by transition-state theory, from each named method's energies on r²SCAN+rVV10's structures, with a value for each temperature. The spread is the range of the methods' logarithms. rev-vdW-DF2 and optB88-vdW are close kin, so their agreement shows little. Gases are ideal, with their translation, rigid rotation, symmetry number and spin. Calculated vibrations are r²SCAN+rVV10's harmonic ones, of the whole molecule and of the surface's light atoms that it engages. A small imaginary one counts as real, and any under 50 cm⁻¹ is raised to that. Estimated vibrations come from a rule of ours, which turns a gas's rigid motions into soft vibrations and is fitted to calculated ones, so their prefactors are only typical ones. On 919 calculated states, most of them outside that fit, it misses the free energy's thermal part by 12% on average (about 13-fold in a rate at 280 °C), and by far more with bulky ligands, so it's shifted to match a like calculated state where there is one. Every site is taken to cover 0.2 nm², to match the calculated one, to ignore its neighbours and to trap each molecule that strikes it while it's empty. Desorption follows from that by detailed balance. “At once” marks a constant over kT/h, about 10¹³ s⁻¹, where this theory fails and no spread is given. A reaction's rate is how fast an unreacted site is converted for good, if that were its only reaction. A product can fall back until its by-product leaves, or until a further step uses it up, which is assumed to take a second. Only the time that a site spends unreacted is counted, so a rate can exceed that step's. A layer's group that leaves as a molecule counts as lost only once it's in the gas. An H atom that splits off an arriving molecule on a metal is assumed not to return. The rate includes the wait for a molecule, so it can't exceed the collisions, and methods that all reach that limit may still differ on the barrier. Tunnelling, other conformers and a weakly bound molecule's free gliding are left out, so the spread isn't the whole error. These are single steps on an ideal face, and not rates of growth.", "celsius": [250, 400, 550], "pressures_Pa": {"precursor": 10, "inhibitor": 100}}, "surfaces": {"TiN(100)": {"is": "bare TiN(100)", "work_function_eV": {"r²SCAN+rVV10": 2.79}}, "Al₂O₃": {"is": "amorphous Al₂O₃ with 7.2 OH per nm²", "note": "This is one patch of 1.1 nm² of one glass, whose sites differ from each other and from other patches'.", "slab's_band_edges_from_the_vacuum_eV": {"r²SCAN+rVV10": {"highest_filled": -6.72, "lowest_empty": -2.14}, "HSE06-D3(BJ)": {"highest_filled": -7.6, "lowest_empty": -1.92}}}}, "precursor_on_the_clean_surfaces": {"TiN(100)": {"cell": "1.16 nm², 104 atoms before the gas, 3×3 k-points and 540 eV", "whole_molecule": {"held_by": "2 bonds between its O and the face's Ti, 1 bond between its Mo and the face's N and 2 bonds between its Cl and the face's Ti", "shortest_distances_Å": {"its O to the face's Ti": 1.91, "its Mo to the face's N": 2.03, "its Cl to the face's Ti": 2.45}, "its_most_stretched_bond": "Mo–Cl, by 13%", "bader_charge_of_the_bound_molecule_e": -1.6, "binding_energy_eV": {"r²SCAN+rVV10": -4.87, "rev-vdW-DF2": -4.16, "optB88-vdW": -4.36, "spread": "0.71 eV (15%)"}, "vibrations": "calculated", "desorption": {"log10_prefactor_per_second_at_400_C": 18.5, "log10_rate_constant_per_second": {"r²SCAN+rVV10": [-27.1, -16.9, -10.5], "rev-vdW-DF2": [-20.3, -11.6, -6.1], "optB88-vdW": [-22.2, -13.1, -7.4], "spread": [6.8, 5.3, 4.4]}}}, "fastest_reaction_by_r²SCAN+rVV10_at_400_C": {"equation": "MoO₂Cl₂ → MoO₂Cl* + Cl*", "doubts": ["Some of these results are doubtful; see the notes after them."], "sort": "scission of its Mo–Cl bond", "lengths_at_its_top_Å": {"Mo–Cl, parting": 4.0}, "bader_charge_of_the_gas's_atoms_at_its_end_e": -1.69, "reaction_energy_eV": {"r²SCAN+rVV10": -4.26, "rev-vdW-DF2": -3.53, "optB88-vdW": -3.77, "spread": "0.73 eV (17%)"}, "vibrations": "calculated", "log10_prefactor_per_second_at_400_C": 12.6, "notes_on_the_results": {"doubts": ["By r²SCAN+rVV10 at 400 °C its product mostly falls back, so its rate rests on the assumed further step, and would be higher if that is quicker."]}}}, "Al₂O₃": "It isn't given here."}, "inhibitor_on_the_clean_surfaces": {"TiN(100)": {"cell": "1.16 nm², 104 atoms before the gas, 3×3 k-points and 510 eV", "whole_molecule": {"held_by": "1 bond between its Si and the face's N and 2 bonds between its H and the face's Ti", "shortest_distances_Å": {"its Si to the face's N": 1.76, "its H to the face's Ti": 1.92}, "its_most_stretched_bond": "Si–H, by 12%", "bader_charge_of_the_bound_molecule_e": 0.1, "binding_energy_eV": {"r²SCAN+rVV10": -1.26, "rev-vdW-DF2": -0.92, "optB88-vdW": -1.0, "spread": "0.34 eV (27%)"}, "vibrations": "calculated", "desorption": {"log10_prefactor_per_second_at_400_C": 19.3, "log10_rate_constant_per_second": {"r²SCAN+rVV10": [7.9, 10.5, 12.1], "rev-vdW-DF2": [11.2, 13.0, "at once"], "optB88-vdW": [10.4, 12.4, "at once"], "spread": [3.3, 2.5, null]}}}, "fastest_reaction_by_r²SCAN+rVV10_at_400_C": {"equation": "SiH₃(nBu) → SiH₂(nBu)* + H*", "doubts": ["Some of these results are doubtful; see the notes after them."], "sort": "scission of its Si–H bond", "lengths_at_its_top_Å": {"Si–H, parting": 3.08}, "bader_charge_of_the_gas's_atoms_at_its_end_e": -1.0, "reaction_energy_eV": {"r²SCAN+rVV10": -0.65, "rev-vdW-DF2": -0.31, "optB88-vdW": -0.51, "spread": "0.34 eV (52%)"}, "vibrations": "calculated", "log10_prefactor_per_second_at_400_C": 14.6, "notes_on_the_results": {"doubts": ["By r²SCAN+rVV10 at 400 °C its H could return within a second, so its rate holds only if that H is carried off."]}}, "other_reactions": [{"equation": "SiH₃(nBu) → C₄H₁₁Si* + H*, by C–H scission, with the H going to the face's N", "doubts": ["Some of these results are doubtful; see the notes after them."], "r²SCAN+rVV10": {"reaction_energy_eV": -0.25}, "notes_on_the_results": {"doubts": ["At 400 °C its product mostly falls back.", "Its reaction energy is that of a lower form of the product, to which no way was calculated."]}}]}, "Al₂O₃": {"doubts": ["Some of these results are doubtful; see the notes after them."], "whole_molecule": {"held_by": "no bond or hydrogen bond, going by distances", "shortest_distances_Å": {"its H to the face's Al": 2.62}, "bader_charge_of_the_bound_molecule_e": 0.01, "binding_energy_eV": {"r²SCAN+rVV10": -0.78, "rev-vdW-DF2": -0.66, "optB88-vdW": -0.92, "HSE06-D3(BJ)": -0.9, "ωB97M-V": -0.88, "spread": "0.26 eV (33%)"}, "vibrations": "calculated", "desorption": {"log10_prefactor_per_second_at_400_C": 17.3, "log10_rate_constant_per_second": {"r²SCAN+rVV10": [11.2, 12.6, "at once"], "rev-vdW-DF2": [12.4, "at once", "at once"], "optB88-vdW": [9.9, 11.6, 12.6], "HSE06-D3(BJ)": [10.0, 11.7, 12.7], "ωB97M-V": [10.2, 11.9, 12.8], "spread": [2.5, null, null]}}}, "fastest_reaction_by_r²SCAN+rVV10_at_400_C": {"equation": "O–H* + SiH₃(nBu) → O–SiH₂(nBu)* + H₂", "sort": "exchange of its H with the face's O–H", "lengths_at_its_top_Å": {"O–H, parting": 1.22, "Si–H, parting": 1.72, "H–H, forming": 1.0, "Si–O, forming": 1.66}, "desorption_barrier_of_the_by_product_eV": {"r²SCAN+rVV10": 0.13, "rev-vdW-DF2": 0.11, "optB88-vdW": 0.14, "HSE06-D3(BJ)": 0.15, "ωB97M-V": 0.14, "spread": "0.04 eV (31%)"}, "vibrations": "calculated", "log10_prefactor_per_second_at_400_C": 11.0}, "other_reactions": [{"equation": "SiH₃(nBu) → SiH₂(nBu)* + H*", "doubts": ["Some of these results are doubtful; see the notes after them."], "r²SCAN+rVV10": {"reaction_energy_eV": 0.16}, "notes_on_the_results": {"doubts": ["At 400 °C its product mostly falls back.", "Its product is only a shoulder just past the saddle, and no settled form of it was found."]}}], "notes_on_the_results": {"doubts": ["One of the face's protons moved to, or well towards, another atom under the bound molecule. The binding includes that, and no barrier to it was searched for."]}}}, "inhibitor_layers": {"TiN(100)": {"form": "a layer of SiC₄H₁₁ from SiH₃(nBu), held by Si–Ti bonds (SiH₃(nBu) → SiC₄H₁₁* + ½ H₂)", "doubts": ["Some of these results are doubtful; see the notes after them."], "molecules_in_the_cell": 10, "molecules_per_nm2": 5.6, "height_Å": 8.3, "bonds_to_the_face": {"Si–Ti": {"for_each_molecule": 2.0, "mean_Å": 2.83}}, "share_of_the_face_hidden_from_above": 1.0, "widest_opening_from_above_Å": 0.1, "widest_opening_with_one_missing_Å": 0.5, "energy_of_adding_the_first_eV": {"r²SCAN+rVV10": -0.76, "rev-vdW-DF2": -0.56, "optB88-vdW": -0.68, "spread": "0.20 eV (26%)"}, "notes_on_the_results": {"doubts": ["At 200 °C, with the inhibitor at 100 Pa and what it gives off at 0.1 Pa, this layer's free energy is up to 1.8 eV a cell above that of a layer of 4 molecules, by r²SCAN+rVV10 and a lone molecule's thermal terms. So it would fill only with more of the inhibitor, or less of that gas.", "The program warned of the cell with 6 molecules (density in vacuum).", "The program warned of the cell with 7 molecules (density in vacuum).", "The program warned of the cell with 8 molecules (density in vacuum).", "The program warned of the cell with 9 molecules (density in vacuum).", "The program warned of the cell with 10 molecules (density in vacuum).", "The program warned of the cell with 11 molecules (density in vacuum)."]}}, "Al₂O₃": {"form": "a layer of SiC₄H₁₁ from SiH₃(nBu), held by Si–O bonds, in place of some of the face's H (SiH₃(nBu) + H* → SiC₄H₁₁* + H₂)", "molecules_in_the_cell": 3, "molecules_per_nm2": 2.7, "height_Å": 4.4, "bonds_to_the_face": {"Si–O": {"for_each_molecule": 1.0, "mean_Å": 1.62}}, "share_of_the_face_hidden_from_above": 0.85, "widest_opening_from_above_Å": 1.9, "widest_opening_with_one_missing_Å": 4.1, "face's_protons_left_in_the_cell": {"O–H": 5}, "energy_of_adding_the_first_eV": {"r²SCAN+rVV10": -1.57, "rev-vdW-DF2": -1.42, "optB88-vdW": -1.66, "HSE06-D3(BJ)": -1.56, "ωB97M-V": -1.6, "spread": "0.24 eV (15%)"}, "loss_by_heat": {"equation": "C₄H₁₁OSi* + H* → C₄H₁₂OSi", "doubts": ["Some of these results are doubtful; see the notes after them."], "note": "In r²SCAN+rVV10 its top is crossed far faster than this, and the rate is set by the escape of what leaves.", "reaction_energy_with_the_by_product_adsorbed_eV": {"r²SCAN+rVV10": 0.36, "rev-vdW-DF2": 0.3, "optB88-vdW": 0.28, "HSE06-D3(BJ)": 0.38, "ωB97M-V": 0.33, "spread": "0.10 eV (28%)"}, "reaction_energy_with_the_by_product_in_the_gas_eV": {"r²SCAN+rVV10": 1.72, "rev-vdW-DF2": 1.54, "optB88-vdW": 1.84, "HSE06-D3(BJ)": 1.87, "ωB97M-V": 1.81, "spread": "0.33 eV (19%)"}, "vibrations": "calculated", "log10_rate_per_molecule_per_second": {"r²SCAN+rVV10": [3.6, 7.0, 9.2], "rev-vdW-DF2": [5.4, 8.4, 10.3], "optB88-vdW": [2.5, 6.2, 8.5], "HSE06-D3(BJ)": [2.3, 6.0, 8.3], "ωB97M-V": [2.7, 6.4, 8.6], "spread": [3.1, 2.4, 2.0]}, "notes_on_the_results": {"doubts": ["The layer is crowded, in that its weakest molecule gains 0.4 eV less than a lone one in r²SCAN+rVV10. Any one molecule's loss can relieve that, so a fast loss may only thin the layer."]}}}}, "precursor_on_a_full_layer": {"TiN(100)": {"note": "These take the layer as given, though r²SCAN+rVV10 doesn't show it to stay at 550 °C.", "cell": "1.78 nm², with 320 atoms in the slab and its layer, 2×2 k-points and a cutoff of 540 eV", "not_searched": ["The products of scission of its Mo–Cl bond didn't keep their bonds as DFT relaxed them."], "whole_molecule": {"held_by": "no bond or hydrogen bond, going by distances", "shortest_distances_Å": {"its Mo to an inhibitor's H": 2.97}, "height_of_its_Mo_above_the_undisturbed_layer's_highest_heavy_atom_Å": 3.1, "bader_charge_of_the_bound_molecule_e": -0.12, "binding_energy_eV": {"r²SCAN+rVV10": -0.3, "rev-vdW-DF2": -0.26, "optB88-vdW": -0.38, "spread": "0.12 eV (40%)"}, "vibrations": "estimated", "desorption": {"log10_rate_constant_per_second": {"r²SCAN+rVV10": ["at once", "at once", "at once"], "rev-vdW-DF2": ["at once", "at once", "at once"], "optB88-vdW": ["at once", "at once", "at once"]}}}, "notes_on_the_results": {"doubts": ["The whole precursor binds more strongly once it has entered between the inhibitors, which is listed as a reaction."]}}, "Al₂O₃": {"note": "These take the layer as given, though r²SCAN+rVV10 doesn't show it to stay at 250 or 400 or 550 °C.", "doubts": ["Some of these results are doubtful; see the notes after them."], "whole_molecule": {"held_by": "bonding of its Mo to the face's O and hydrogen bonding of its Cl to the face's H", "shortest_distances_Å": {"its Cl to the face's H": 2.1, "its Mo to the face's O": 2.07}, "height_of_its_Mo_above_the_undisturbed_layer's_highest_heavy_atom_Å": -4.8, "bader_charge_of_the_bound_molecule_e": -0.19, "binding_energy_eV": {"r²SCAN+rVV10": -0.76, "rev-vdW-DF2": -0.62, "optB88-vdW": -0.82, "HSE06-D3(BJ)": -0.9, "ωB97M-V": -0.83, "spread": "0.28 eV (37%)"}, "vibrations": "estimated", "desorption": {"log10_prefactor_per_second_at_400_C": 18.2, "log10_rate_constant_per_second": {"r²SCAN+rVV10": [10.8, 12.5, "at once"], "rev-vdW-DF2": [12.1, "at once", "at once"], "optB88-vdW": [10.2, 12.0, 13.1], "HSE06-D3(BJ)": [9.4, 11.4, 12.6], "ωB97M-V": [10.1, 12.0, 13.1], "spread": [2.7, null, null]}}}, "fastest_reaction_by_r²SCAN+rVV10_at_400_C": {"equation": "O–H* + MoO₂Cl₂ → O–MoO₂Cl* + HCl", "doubts": ["Some of these results are doubtful; see the notes after them."], "sort": "exchange of its Cl with the face's O–H", "lengths_at_its_top_Å": {"O–H, parting": 1.28, "H–Cl, forming": 1.5, "Mo–O, forming": 2.26}, "reaction_energy_with_the_by_product_in_the_gas_eV": {"r²SCAN+rVV10": -0.28, "rev-vdW-DF2": -0.21, "optB88-vdW": -0.34, "HSE06-D3(BJ)": -0.46, "ωB97M-V": -0.34, "spread": "0.25 eV (89%)"}, "desorption_barrier_of_the_by_product_eV": {"r²SCAN+rVV10": 0.46, "rev-vdW-DF2": 0.34, "optB88-vdW": 0.44, "HSE06-D3(BJ)": 0.3, "ωB97M-V": 0.45, "spread": "0.16 eV (35%)"}, "vibrations": "calculated and estimated", "log10_prefactor_per_second_at_400_C": 13.2, "notes_on_the_results": {"doubts": ["Other bonds changed too, or an inhibitor was pushed up, and the energies include that."]}}, "notes_on_the_results": {"doubts": ["D3's coefficients for Mo switch near these structures, by a step of about 0.13 eV for each such atom, so HSE06-D3(BJ)'s values are less sure."]}}}, "precursor_on_a_layer_with_one_molecule_missing": {"Al₂O₃": {"note": "These take the layer as given, though r²SCAN+rVV10 doesn't show it to stay at 250 or 400 or 550 °C.", "doubts": ["Some of these results are doubtful; see the notes after them."], "whole_molecule": {"held_by": "bonding of its Mo to the face's O", "shortest_distances_Å": {"its Mo to the face's O": 2.26}, "height_of_its_Mo_above_the_undisturbed_layer's_highest_heavy_atom_Å": -0.3, "bader_charge_of_the_bound_molecule_e": -0.12, "binding_energy_eV": {"r²SCAN+rVV10": -0.79, "rev-vdW-DF2": -0.57, "optB88-vdW": -0.72, "HSE06-D3(BJ)": -0.91, "ωB97M-V": -0.74, "spread": "0.34 eV (43%)"}, "vibrations": "estimated", "desorption": {"log10_prefactor_per_second_at_400_C": 18.2, "log10_rate_constant_per_second": {"r²SCAN+rVV10": [10.5, 12.3, "at once"], "rev-vdW-DF2": [12.6, "at once", "at once"], "optB88-vdW": [11.3, 12.8, "at once"], "HSE06-D3(BJ)": [9.4, 11.4, 12.6], "ωB97M-V": [11.1, 12.7, "at once"], "spread": [3.2, null, null]}}}, "other_reactions": [{"equation": "O–[C₄H₁₁Si]* + MoO₂Cl₂ → O–MoOCl₂(O[C₄H₁₁Si])*, where the inhibitor's group is in square brackets", "doubts": ["Some of these results are doubtful; see the notes after them."], "notes_on_the_results": {"doubts": ["At 400 °C its product mostly falls back.", "Its saddle wasn't followed down to the reactants and the products.", "Other bonds changed too, or an inhibitor was pushed up, and the energies include that."]}}, {"equation": "O–H* + MoO₂Cl₂ → O–MoO₂Cl* + HCl, at another place", "doubts": ["Some of these results are doubtful; see the notes after them."], "r²SCAN+rVV10": {"reaction_energy_with_the_by_product_in_the_gas_eV": 0.04}, "notes_on_the_results": {"doubts": ["Its saddle wasn't followed down to the reactants and the products."]}}], "notes_on_the_results": {"doubts": ["D3's coefficients for Mo switch near these structures, by a step of about 0.13 eV for each such atom, so HSE06-D3(BJ)'s values are less sure."]}}}, "comparison": {"about": "These are calculated steps on ideal slabs, and no forecast of whether or where a film grows, even where the methods agree. A rule that we built on such steps called 22 of 50 published cases of selective deposition rightly (44%), where always saying “no selectivity” gets 25. What follows comes from the same states as the rates above. The precursor's uptake is how often an empty site gains it for at least a second. Where the bound molecule stays that long, every collision is assumed to count, less any that a calculated saddle before that state turns back. Otherwise it's the collisions times the chance of its likeliest reaction that leaves its central atom there. It has a range where a product can fall back or carry that atom off, or where the whole molecule, if it ignored its neighbours, would fill most sites but leaves within a second, as the further step that uses that state up takes a second or no time. Where r²SCAN+rVV10 has a by-product leave within that second, its calculated exit is the further step, and gives no range. By our own criterion the inhibitor stays where a lone molecule takes the layer's form within 100 s at 100 Pa, and then can't return to the gas within a second. A form that loses an H to a metal, or an acidic one to a bare metallic nitride's N or a metal's adsorbed O (whose hop to the metal is assumed), stays instead unless it's over 0.2 eV uphill in free energy, with that H adsorbed or gone as H₂ at 0.1 Pa, and always where we lack the H's energy. The layer is then taken to be complete, unless heat removes one of its molecules, or takes one over the top of a scission on a metal (other than a β hydrogen's), within a second, which may only thin it, and the precursor then has no rate. Nor has it where a form that wouldn't last crosses such a top, or loses one of two fragments other than H, sooner than it returns to the gas. Otherwise, where no form stays the surface is taken to be clean, though a few molecules may still break there, and where only another form does, whose layer wasn't calculated, the precursor has no rate. A layer is full by our own cut-off on what a further molecule gains, and a missing molecule's site is as it was before the inhibitor came. Further bonds, cross-links and reactions of a molecule's leftover ligands are left out, and only a few sorts of loss were searched. A form that has given off a by-product is assumed not to return, though on a hydroxylated oxide it might, by taking a neighbouring OH's proton.", "the_inhibitor's_fate": {"TiN(100)": {"note": "These leave out its decomposition, which has no calculated rate.", "r²SCAN+rVV10": ["stays but may not fill its layer", "stays but may not fill its layer", "doesn't stay"], "rev-vdW-DF2": ["stays but may not fill its layer", "doesn't stay", "doesn't stay"], "optB88-vdW": ["stays but may not fill its layer", "stays but may not fill its layer", "doesn't stay"]}, "Al₂O₃": {"r²SCAN+rVV10": ["thins or decomposes", "thins or decomposes", "thins or decomposes"], "rev-vdW-DF2": ["reacts too slowly to stay", "reacts too slowly to stay", "reacts too slowly to stay"], "optB88-vdW": ["reacts too slowly to stay", "reacts too slowly to stay", "thins or decomposes"], "HSE06-D3(BJ)": ["thins or decomposes", "thins or decomposes", "thins or decomposes"], "ωB97M-V": ["reacts too slowly to stay", "reacts too slowly to stay", "reacts too slowly to stay"]}}, "at_400_C": {"the inhibitor": "By r²SCAN+rVV10, on TiN(100) the inhibitor stays but may not fill its layer, and on Al₂O₃ it thins or decomposes. On TiN(100) the layer's form lasts only if the H that it loses is carried off. On TiN(100) the full layer's free energy is up to 3.4 eV a cell above that of 3 of its 10 molecules, with its by-product at 0.1 Pa, so it may not fill. On TiN(100) each of its molecules keeps a reactive group on its Si, whose further reactions are left out. On TiN(100) no rate is given for the layer's loss by heat or H₂. On Al₂O₃ heat removes a better-held molecule of the layer in about 10^-7 s (C₄H₁₁OSi* + H* → C₄H₁₂OSi, +1.7 eV). What that leaves can differ from the calculated gap. By rev-vdW-DF2, on TiN(100) it doesn't stay. By rev-vdW-DF2, optB88-vdW and ωB97M-V, on Al₂O₃ it reacts too slowly to stay."}}, "run_times": {"about": "Measured hours of all the calculations that this pair draws on, most of which other records share. A card is a GPU.", "programs": ["dft", "dft", "PET-MAD-S 1.6.0", "simple-dftd3 1.7"], "r²SCAN+rVV10": {"core_hours": 1176.91}, "rev-vdW-DF2": {"core_hours": 178.52}, "optB88-vdW": {"core_hours": 186.36}, "HSE06-D3(BJ)": {"core_hours": 51.6, "card_hours": 0.01}, "ωB97M-V": {"core_hours": 229.86, "card_hours": 0.01}, "searches, and other runs": {"core_hours": 790.9, "card_hours": 0.25}}}